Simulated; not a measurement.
{"formula": "UTaN2", "space_group": "Pnma", "property": "magnetic ground state among collinear orders", "method": {"name": "r²SCAN", "program": "dft", "known_error": "On compounds of Ce, Yb and the actinides in our tests, it told rightly whether a magnet has a net moment or is an antiferromagnet in 29 of 41, and gave moments to 30 of 43 that have no magnetic order. Its competing phases and elements may have used any of our builds. Put on one zero, their energies agreed within 0.13 meV per atom in nine of ten, but about one magnetic run in fifty ended in another state."}, "notes": ["The moments are spins alone, and a site's is that within a sphere whose radius is about 0.4 of its atom's shortest bond.", "A label such as N2 counts that element's sites, in the structure's order.", "The values with spin–orbit coupling rest on a further run, with no atom moved and the spins started along c. All the others leave it out. A small change in an actinide's spin doesn't show that the coupling matters little.", "A partly filled 5f shell has several states in r²SCAN, and a calculation can end in one that is up to 0.1 eV per atom above the lowest, with another gap and another ranking of the magnetic orders. In our tests, r²SCAN's volumes for metals with moments on uranium ran from 4% too small to 7% too large. In our tests against measurement, r²SCAN bound U₂N₃ too strongly, by 0.12 to 0.15 eV per atom, though it had UN's formation energy right.", "The moments on uranium are the spins alone, without the orbital moment, which opposes the spin and is usually as large or larger. The real moments on uranium, and their order, may be quite different, and in many such metals they vanish.", "DFT can miss strong correlation in the 5f bands of uranium, so the real states at the Fermi level may be quite different.", "r²SCAN can give a metal moments that are too large, or that the real one lacks, and can choose the wrong order."], "caution": "Some of these results are doubtful; see the notes after them.", "values": {"magnetic_order": "antiferromagnetic", "kind_of_order_is_decided_in_this_method": true, "net_moment_μB_per_formula_unit": 0.0, "site_moments_μB": {"U": [1.42, -1.42], "N2": [0.05, -0.05]}, "with_spin_orbit": {"sizes_of_spin_moments_μB": {"U": 1.15}}, "without_it_on_the_same_k_points": {"sizes_of_spin_moments_μB": {"U": 1.42}}, "list_of_orders": [{"order": "the ground state's order (spins opposed in none of the U–U pairs at 3.62 Å, all at 3.69 Å and all at 4.92 Å)", "energy_meV_per_magnetic_atom": -3.4}, {"order": "parallel spins", "energy_meV_per_magnetic_atom": 0}, {"order": "spins opposed in none of the U–U pairs at 3.62 Å, half at 3.69 Å and half at 4.92 Å", "energy_meV_per_magnetic_atom": 4.1}, {"order": "spins opposed in half of the U–U pairs at 3.62 Å, half at 3.69 Å and half at 4.92 Å", "energy_meV_per_magnetic_atom": 21}]}, "structure": {"cell": {"a": 5.702, "b": 3.237, "c": 10.978}, "sites": [["U", "4c", 0.0777, 0.25, 0.1425], ["Ta", "4c", 0.4302, 0.25, 0.8967], ["N", "4c", 0.1672, 0.25, 0.7557], ["N", "4c", 0.257, 0.25, 0.4928]], "relaxed_in": "r²SCAN", "starting_structure": "a calculated one from the Materials Project"}, "ground_state": {"method": "r²SCAN", "program": "dft", "energy_above_hull_meV_per_atom": 0}, "notes_on_the_results": {"notes": ["By their coarse meshes of k-points, the list's energies can be several meV off.", "Spins are parallel out to 3.63 Å, and opposed in all of the U–U pairs at 3.70 Å and in all at 4.92 Å. The spins form (001) layers 2.4 to 3.1 Å apart, two up and two down. The pairs that N bridges at over 140° are U–N–U at 4.92 Å (178°), all opposed.", "This is the lowest state found from 11 collinear starts. The list's distances and energies, per U, are from rougher runs with fewer k-points, on the structure relaxed from parallel spins. With the two compared states relaxed and with the full k-points, this state lies 5.3 meV per U below parallel spins. The list leaves out further states, from +24 up."]}}